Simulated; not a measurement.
{"formula": "Fe5Co6Ga", "space_group": "Immm", "property": "magnetic ground state among collinear orders", "method": {"name": "r²SCAN", "program": "dft", "known_error": "On metals of V to Ni other than oxides and halides in our tests, it told rightly whether a magnet has a net moment or is an antiferromagnet in 82 of 96, made strong magnets' net moments 14% too large on average, and gave moments to 13 of 22 that have no magnetic order. Its competing phases and elements may have used one too. Put on one zero, their energies agreed within 0.13 meV per atom in nine of ten, but about one magnetic run in fifty ended in another state."}, "notes": ["The moments are spins alone, and a site's is that within a sphere whose radius is about 0.4 of its atom's shortest bond.", "A label such as Fe1 counts that element's sites, in the structure's order.", "The polarisation is averaged over about 0.1 eV.", "Moments that are too large can reverse the polarisation's sign, as they do in iron.", "In our tests r²SCAN made most magnetic metals' net moments too large, a few by over half. A weak moment can be several times too large, and even a large one may not be real."], "caution": "Some of these results are doubtful; see the notes after them.", "structure": {"cell": {"a": 4.017, "b": 5.682, "c": 12.067}, "sites": [["Fe", "2a", 0, 0, 0], ["Fe", "4i", 0, 0, 0.3347], ["Fe", "4j", 0.5, 0, 0.167], ["Co", "4h", 0, 0.257, 0.5], ["Co", "8l", 0, 0.2463, 0.1693], ["Ga", "2d", 0.5, 0, 0.5]], "relaxed_in": "r²SCAN", "starting_structure": "a calculated one from the Alexandria database"}, "values": {"magnetic_order": "ferromagnetic", "kind_of_order_is_decided_in_this_method": true, "net_moment_μB_per_formula_unit": 24.87, "magnetisation_T": 2.1, "site_moments_μB": {"Fe1": 3.05, "Fe2": 3.06, "Fe3": 3.09, "Co1": 1.74, "Co2": 1.85, "Ga": -0.06}, "spin_polarisation_at_fermi_level_percent": 56, "list_of_orders": [{"order": "parallel spins", "energy_meV_per_magnetic_atom": 0}, {"order": "parallel spins on Fe2, Fe3, Co1 and Co2 with Fe1 opposed", "energy_meV_per_magnetic_atom": 160}, {"order": "spins opposed in all of the Co2–Fe2 pairs at 2.44 Å, none of the Co1–Fe1 pairs at 2.44 Å and 1/3 of the Co2–Fe3 pairs at 2.45 Å", "energy_meV_per_magnetic_atom": 208}]}, "ground_state": {"method": "r²SCAN", "program": "dft", "energy_above_hull_meV_per_atom": 0}, "notes_on_the_results": {"notes": ["By their coarse meshes of k-points, the list's energies can be several meV off.", "This is the lowest state found from 34 collinear starts. The list's distances and energies, per Fe or Co atom, are from rougher runs with fewer k-points, on the structure relaxed from parallel spins. With the two compared states relaxed and with the full k-points, the best other state lies 198 meV per Fe or Co atom higher. The list leaves out further states, from +238 up."]}}